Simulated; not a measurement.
{"subject": "GaAs with Be on 6.25% of the Ga sites (1.4×10²¹ cm⁻³)", "series": ["Dopants on 6.25% of the Ga sites of GaAs (1.4×10²¹ cm⁻³)", "Be on Ga in GaAs"], "host": {"name": "GaAs", "space_group": "F-43m", "conventional_vectors_ang": {"a": [5.668, 0.0, 0.0], "b": [0.0, 5.668, 0.0], "c": [0.0, 0.0, 5.668]}, "about": "Its lattice was relaxed beforehand in our DFT code, with r²SCAN.", "conduction_edge_at": "Γ", "valence_edge_at": "Γ"}, "cell": {"about": "One neutral dopant in a periodic cell with the undoped lattice, so the dopants form an ordered array, all of them substitutional, with no pairs, clusters or compensating defects. It doesn't show whether so much can be dissolved, or how much of it would be active in a real sample. In particular, one neutral dopant can't form a negative DX centre by taking another's electron.", "formula": "Ga15As16Be", "nearest_dopants_apart_ang": 9.8, "vectors_ang": [[-5.668, 5.668, 5.668], [5.668, -5.668, 5.668], [5.668, 5.668, -5.668]]}, "structure": {"method": "r²SCAN in VASP 6.6.1 (our patched build), on a k-mesh of 3×3×3, through Γ, with our own optimiser. PBEsol first relaxed 6 starts with no symmetry in a cell of 64 atoms: the dopant on its site, with its neighbours moved out or in, with a bond broken in either of two ways, and shaken. r²SCAN then relaxed the lowest few there, each with the symmetry that it nearly had, and the best once more with no symmetry and a bond stretched. The lowest, and up to three others that might be lower at this concentration, were then relaxed in this cell. A form with less symmetry is taken only if it's lower by about 0.03 eV. In r²SCAN, a dopant whose valence differs from the replaced atom's began with a moment, and unless one is given lost it, or was lower without it. A hybrid's own relaxation, which wasn't run, might trap a carrier that this leaves free.", "site": "Ga site, beside 4 As", "point_group": "-43m", "keeps_the_site's_symmetry": true, "dopant's_move_ang": 0.0, "bonds_ang": ["As 2.301", "As 2.301", "As 2.301", "As 2.301"], "the_replaced_atom's_bonds_ang": ["As 2.454", "As 2.454", "As 2.454", "As 2.454"], "atoms_near_the_dopant_ang": ["Be 0.000 0.000 0.000", "As 1.328 -1.328 -1.328", "As -1.329 1.329 -1.328", "As -1.328 -1.328 1.329", "As 1.328 1.329 1.329", "Ga -0.024 -2.802 2.802", "Ga -0.024 2.802 -2.802", "Ga -2.802 -0.024 2.802", "Ga 2.802 2.802 0.024", "Ga 2.802 0.024 2.802", "Ga -2.802 2.802 -0.024", "Ga 0.024 2.802 2.802", "Ga 0.025 -2.802 -2.802", "Ga 2.802 -0.024 -2.802", "Ga 2.802 -2.802 -0.024", "Ga -2.802 0.025 -2.802", "Ga -2.802 -2.802 0.025"]}, "lattice_strain": {"method": "r²SCAN in VASP 6.6.1 (our patched build): the doped cell's stress, less the undoped cell's and corrected for the plane waves' cutoff and the forces left on its atoms, over the host's stiffness. This is the strain that would free the cell, to first order, averaged over the dopant's orientations. It includes the free carriers' own effect. The bands below are at the undoped lattice, and the gap's further change is the undoped host's under this strain, in r²SCAN.", "known_error": "Against measured lattices, for 17 dopants in Si, Ge, diamond, GaAs, GaSb and two oxides, the median error in the strain over the dopants' density was 0.25 Å³, or 9%, with every sign right, which passed our check. In those oxides, Nb's in SrTiO₃ was 1% too large, and Sn's in In₂O₃ 37% too small. It has no layered host.", "mean_linear_strain_percent": -0.581, "linear_strain_over_the_dopants'_density_ang3": -4.23, "gap's_further_change_eV": 0.14}, "bands": {"method": "Each method is a self-consistent run in VASP 6.6.1 (our patched build) on the structure above, with a Gaussian smearing of 0.08 eV and no spin–orbit coupling. Our own script unfolds its orbitals by projecting them on the host's Bloch states. A doped cell's band edge is where most of the weight of the host's edge state has gone, so the dopant's own states may lie in the gap beyond it. Where the dopant splits degenerate states, an edge or valley is the mean of those that fold onto one k-point of the cell. Changes are from the same cell with no dopant, and an edge's own shift is against the mean potential at the cores of the host's atoms beyond the dopant's neighbours. A share on an atom is that of the weight within all the atoms' spheres. Carriers count as free where over half of their orbital (or 35%, if that gives a whole number of them) lies on the host's few states nearest the edge, or nearly all on its nearest dozen, and the edge itself holds some. Two filled orbitals that share one such state evenly count as one. The plane waves reach 430 eV, with the PAW files As_GW, Be_GW and Ga_d_GW. The undoped host's Fermi surface for that many carriers comes from fine k-meshes of its primitive cell, in the same method, at 0 K, and gives the rigid bands' values. The unfolded band's shift and slope at 4 pairs of k-points then give the values with the dopant, and those with the same carriers in a uniform background in its place. Those points lie away from the array's Bragg planes, on HSE06's surface for the nearest of 0.5, 1, 2 or 3 carriers in the cell. An ordered array also slows an orbital just by mixing in the host's states that it folds nearby, as a random alloy wouldn't. So the slope is divided by that which the same mixture of up to 14 of the nearest would have in the rigid bands. The Fermi level and the edges keep the array's repulsion between those states, except among nearly level ones, whose mean is taken. The optical mass is ne²/ε₀ωp², with ωp unscreened, so a measured plasma edge lies lower by about √ε∞. It has no enhancement by phonons. None of these functionals has the carriers' dynamical screening, which narrows a real doped crystal's gap, and only the hybrid has part of their exchange. The absorption edge is the lowest vertical transition that the carriers don't block, whether or not it's allowed, with no excitons or band tails. The band that holds no carriers is taken to shift as its edge does. The array folds host states near the valence edge onto each other, and the dopant's self-consistent potential mixes them. The scattering potential is the root-mean-square matrix element between those that first become nearly level, about 0.29 eV from the edge and 0.78 Å⁻¹ apart, times the cell's volume. Where a second band is nearly level at the same wavevector, the mean includes the element with it too, which may be zero by symmetry. In the Born approximation the rate of scattering between them goes as its square. It isn't a mobility, and says nothing of scattering between other states. It's left out where the dopant mixes them strongly with further levels.", "known_error": "The masses missed our check against measured plasma energies: for 10 pairs of host and dopant, HSE06's median error was 32%, and the meta-GGAs' 19 to 34%. In HSE06, Mo in In₂O₃ got no mass, and counts as a miss. P in Ge was within 1%, Sn in In₂O₃ about 10% too light, C in GaAs 45% too heavy, and Nb in SrTiO₃ 65% too light. Two labs' masses for Al in ZnO themselves differ by a factor of 1.8. The rise of the absorption edge, or of the Fermi level over the valence edge, missed our check: for 10 donors in oxides and GaN, HSE06's was always above the measured one, by a median of 0.24 eV, or 82%, and the meta-GGAs' by 0.23 to 0.29 eV. It had the right order in 39 of the 41 pairs of one lab's samples that differ by over 0.05 eV. The gap's narrowing by carriers missed our check: for Si in β-Ga₂O₃ and Zn in GaAs, HSE06 gave only about 12% of that inferred from measurements, and the meta-GGAs about 5%. In our tests on F in ZnO and Al in Si, a cutoff of 620 eV with finer grids moved the meta-GGAs' change of gap, Fermi level and mass by at most 1%. For Al in 54 atoms of Si, a finer k-mesh moved HSE06's by 3%, 1% and under 1%. The array's shape matters. For 147 dopants in two shapes of cell, scaled to one concentration, r²SCAN's change of gap differed by a median of 0.012 eV (28% of it), and for one in ten by over 0.04 eV, or more than its own size. Between two shapes of cell, for 120 donors and acceptors in r²SCAN, the dopant's effect on the Fermi level differed by a median of 0.006 eV (2% of its depth), and for one in ten by over 0.04 eV (9%). Its effect on the mass differed by under 4% of the mass for nine in ten. ", "HSE06, a screened hybrid": {"k_mesh": "2×2×2, shifted off Γ", "spin": "It was run without spin.", "outcome": "Each dopant gives 1 free hole to the host's valence band, or 1.4×10²¹ cm⁻³.", "undoped_gap_eV": 1.3, "gap_change_eV": 0.032, "conduction_edge": {"shift_eV": 0.145, "weight_kept_percent": 98, "on_the_dopant_percent": 1.4}, "valence_edge": {"shift_eV": 0.114, "weight_kept_percent": 99, "on_the_dopant_percent": 1.1}, "next_valleys": [{"band": "conduction", "at": "L", "from_the_edge_when_undoped_eV": 0.414, "change_eV": -0.044}], "free_holes": {"with_the_dopant": {"fermi_level_below_the_valence_edge_eV": 0.353, "fermi_level_below_the_conduction_edge_eV": 1.684, "absorption_edge's_rise_eV": 0.661, "optical_mass_in_electron_masses": 0.428, "unscreened_plasma_energy_eV": 2.1}, "undoped_in_a_uniform_background": {"gap_change_eV": -0.024, "fermi_level_below_the_valence_edge_eV": 0.358, "absorption_edge's_rise_eV": 0.61, "optical_mass_in_electron_masses": 0.424, "unscreened_plasma_energy_eV": 2.11}, "undoped_with_rigid_bands": {"fermi_level_below_the_valence_edge_eV": 0.354, "absorption_edge's_rise_eV": 0.63, "optical_mass_in_electron_masses": 0.423, "unscreened_plasma_energy_eV": 2.11, "states_at_the_fermi_level_per_eV_cm3": 6.2e+21}}, "band_at_the_fermi_surface": {"slope_over_the_undoped_band's": 0.99, "at_each_pair_of_k_points": [0.99, 0.99, 0.99, 0.99], "with_only_the_seven_nearest_put_down_to_the_array": 0.99, "with_the_array's_own_slowing": 0.99, "weight_kept_percent": 98, "on_the_dopant_percent": 1.5, "mostly_in_its_shell": "p", "on_the_replaced_atom_when_undoped_percent": 1.8}, "scattering_potential_for_holes_eV_ang3": 13.0}, "r²SCAN, a meta-GGA": {"k_mesh": "6×6×6, shifted off Γ", "spin": "It was run without spin.", "outcome": "Each dopant gives 1 free hole to the host's valence band, or 1.4×10²¹ cm⁻³.", "gap_change_eV": 0.077, "conduction_edge": {"shift_eV": 0.157, "weight_kept_percent": 98, "on_the_dopant_percent": 1.4}, "valence_edge": {"shift_eV": 0.08, "weight_kept_percent": 99, "on_the_dopant_percent": 1.0}, "next_valleys": [{"band": "conduction", "at": "L", "from_the_edge_when_undoped_eV": 0.411, "change_eV": -0.05}], "free_holes": {"with_the_dopant": {"fermi_level_below_the_valence_edge_eV": 0.339, "fermi_level_below_the_conduction_edge_eV": 1.341, "absorption_edge's_rise_eV": 0.695, "optical_mass_in_electron_masses": 0.439, "unscreened_plasma_energy_eV": 2.08}, "undoped_in_a_uniform_background": {"gap_change_eV": 0.012, "fermi_level_below_the_valence_edge_eV": 0.346, "absorption_edge's_rise_eV": 0.636, "optical_mass_in_electron_masses": 0.434, "unscreened_plasma_energy_eV": 2.09}, "undoped_with_rigid_bands": {"fermi_level_below_the_valence_edge_eV": 0.348, "absorption_edge's_rise_eV": 0.627, "optical_mass_in_electron_masses": 0.43, "unscreened_plasma_energy_eV": 2.1, "states_at_the_fermi_level_per_eV_cm3": 6.4e+21}, "rigid_bands'_change_with_spin_orbit_coupling": {"fermi_level's_depth_eV": 0.102, "optical_mass_percent": 17}}, "band_at_the_fermi_surface": {"slope_over_the_undoped_band's": 0.98, "at_each_pair_of_k_points": [0.97, 0.97, 0.98, 0.98], "with_only_the_seven_nearest_put_down_to_the_array": 0.98, "with_the_array's_own_slowing": 0.98, "weight_kept_percent": 98, "on_the_dopant_percent": 1.5, "mostly_in_its_shell": "p", "on_the_replaced_atom_when_undoped_percent": 1.8}, "scattering_potential_for_holes_eV_ang3": 13.0}, "TASK, a meta-GGA made for band gaps": {"k_mesh": "6×6×6, shifted off Γ", "spin": "It was run without spin.", "outcome": "Each dopant gives 1 free hole to the host's valence band, or 1.4×10²¹ cm⁻³.", "gap_change_eV": 0.079, "conduction_edge": {"shift_eV": 0.179, "weight_kept_percent": 98, "on_the_dopant_percent": 1.2}, "valence_edge": {"shift_eV": 0.1, "weight_kept_percent": 99, "on_the_dopant_percent": 0.9}, "next_valleys": [{"band": "conduction", "at": "L", "from_the_edge_when_undoped_eV": 0.34, "change_eV": -0.056}], "free_holes": {"with_the_dopant": {"fermi_level_below_the_valence_edge_eV": 0.353, "fermi_level_below_the_conduction_edge_eV": 1.969, "absorption_edge's_rise_eV": 0.694, "optical_mass_in_electron_masses": 0.43, "unscreened_plasma_energy_eV": 2.1}, "undoped_in_a_uniform_background": {"gap_change_eV": 0.013, "fermi_level_below_the_valence_edge_eV": 0.362, "absorption_edge's_rise_eV": 0.637, "optical_mass_in_electron_masses": 0.424, "unscreened_plasma_energy_eV": 2.11}, "undoped_with_rigid_bands": {"fermi_level_below_the_valence_edge_eV": 0.364, "absorption_edge's_rise_eV": 0.627, "optical_mass_in_electron_masses": 0.421, "unscreened_plasma_energy_eV": 2.12, "states_at_the_fermi_level_per_eV_cm3": 6.1e+21}}, "band_at_the_fermi_surface": {"slope_over_the_undoped_band's": 0.98, "at_each_pair_of_k_points": [0.97, 0.97, 0.98, 0.98], "with_only_the_seven_nearest_put_down_to_the_array": 0.98, "with_the_array's_own_slowing": 0.97, "weight_kept_percent": 98, "on_the_dopant_percent": 1.3, "mostly_in_its_shell": "p", "on_the_replaced_atom_when_undoped_percent": 1.7}, "scattering_potential_for_holes_eV_ang3": 18.0}, "LAK, a meta-GGA made for gaps and bonding": {"k_mesh": "6×6×6, shifted off Γ", "spin": "It was run without spin.", "outcome": "Each dopant gives 1 free hole to the host's valence band, or 1.4×10²¹ cm⁻³.", "gap_change_eV": 0.046, "conduction_edge": {"shift_eV": 0.139, "weight_kept_percent": 98, "on_the_dopant_percent": 1.3}, "valence_edge": {"shift_eV": 0.093, "weight_kept_percent": 99, "on_the_dopant_percent": 1.2}, "next_valleys": [{"band": "conduction", "at": "L", "from_the_edge_when_undoped_eV": 0.276, "change_eV": -0.035}], "free_holes": {"with_the_dopant": {"fermi_level_below_the_valence_edge_eV": 0.335, "fermi_level_below_the_conduction_edge_eV": 1.785, "absorption_edge's_rise_eV": 0.639, "optical_mass_in_electron_masses": 0.455, "unscreened_plasma_energy_eV": 2.04}, "undoped_in_a_uniform_background": {"gap_change_eV": 0.001, "fermi_level_below_the_valence_edge_eV": 0.34, "absorption_edge's_rise_eV": 0.599, "optical_mass_in_electron_masses": 0.451, "unscreened_plasma_energy_eV": 2.05}, "undoped_with_rigid_bands": {"fermi_level_below_the_valence_edge_eV": 0.342, "absorption_edge's_rise_eV": 0.6, "optical_mass_in_electron_masses": 0.448, "unscreened_plasma_energy_eV": 2.06, "states_at_the_fermi_level_per_eV_cm3": 6.5e+21}}, "band_at_the_fermi_surface": {"slope_over_the_undoped_band's": 0.98, "at_each_pair_of_k_points": [0.98, 0.98, 0.99, 0.99], "with_only_the_seven_nearest_put_down_to_the_array": 0.98, "with_the_array's_own_slowing": 0.98, "weight_kept_percent": 98, "on_the_dopant_percent": 1.6, "mostly_in_its_shell": "p", "on_the_replaced_atom_when_undoped_percent": 1.8}, "scattering_potential_for_holes_eV_ang3": 14.0}, "agreement": "The methods agree on the number of free carriers. At the undoped lattice the gap widens in HSE06, r²SCAN, TASK and LAK. Against the rigid bands', the optical mass changes by no more than 8% in HSE06, r²SCAN, TASK and LAK."}, "run_times": ["PBEsol relaxation of a doped cell in VASP, 6 runs (64 atoms): 249 to 348 s each on 8 vCPUs (AMD EPYC, Intel Xeon).", "r²SCAN relaxation of a doped cell in VASP, 3 runs (64 atoms): 2,685 to 3,920 s each on 32 vCPUs (AMD EPYC).", "r²SCAN relaxation of a doped cell in VASP (32 atoms): 748 s on 8 vCPUs (Intel Xeon).", "r²SCAN bands of the doped cell in VASP (32 atoms): 741 s on 16 vCPUs (AMD EPYC).", "r²SCAN stress of the doped cell in VASP (32 atoms): 770 s on 16 vCPUs (AMD EPYC).", "r²SCAN stress of the undoped cell in VASP (32 atoms): 564 s on 16 vCPUs (Intel Xeon).", "r²SCAN bands of the undoped cell in VASP (32 atoms): 640 s on 16 vCPUs (AMD EPYC).", "r²SCAN bands of the undoped cell with carriers in a uniform background in VASP (32 atoms): 507 s on 16 vCPUs (Intel Xeon).", "TASK bands of the doped cell in VASP (32 atoms): 857 s on 16 vCPUs (AMD EPYC).", "TASK bands of the undoped cell in VASP (32 atoms): 875 s on 16 vCPUs (AMD EPYC).", "TASK bands of the undoped cell with carriers in a uniform background in VASP (32 atoms): 579 s on 16 vCPUs (AMD EPYC).", "LAK bands of the doped cell in VASP (32 atoms): 833 s on 16 vCPUs (AMD EPYC).", "LAK bands of the undoped cell in VASP (32 atoms): 730 s on 16 vCPUs (AMD EPYC).", "LAK bands of the undoped cell with carriers in a uniform background in VASP (32 atoms): 689 s on 16 vCPUs (AMD EPYC).", "HSE06 bands of the doped cell in VASP (32 atoms): 1,477 s on 32 vCPUs (Intel Xeon).", "HSE06 bands of the undoped cell in VASP (32 atoms): 1,250 s on 32 vCPUs (AMD EPYC).", "HSE06 bands of the undoped cell with carriers in a uniform background in VASP (32 atoms): 1,615 s on 32 vCPUs (AMD EPYC)."]}